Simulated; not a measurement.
{"formula": "V8Ru", "space_group": "I4/mmm", "property": "surface energy and work function", "of": {"face": "(1 0 0)", "termination": "3 V, with V2Ru at 1.49 Å beneath it as cut"}, "method": {"name": "r²SCAN on a slab", "program": "dft", "known_error": "In our r²SCAN tests, work functions were 0.2 eV too low on average and up to 0.7 (37 faces of 16 crystals), and five elements' mean surface energies within 21% of measurement; compounds' are untested."}, "notes": ["The surface stress is rough: in our test on one face of a metal, it went from 0.8 to 1.9 N/m with the mesh and the thickness.", "The cut breaks 60.3 V–V (2.57 to 2.98 Å) and 7.5 V–Ru (3.00 Å) bonds per nm², for the two new faces together.", "The slab is bare and stoichiometric. A learned potential (PET-OMat) chose its cut and starting positions, from which r²SCAN relaxed it. A reconstruction may have been missed, and no other thickness was tried."], "values": {"surface_energy_J_per_m2": 3.01, "work_function_eV": 3.89, "tensile_surface_stress_averaged_over_directions_N_per_m": 2.5, "outer_atoms_move_out_from_slab_middle_A": {"V": {"least": -0.17, "greatest": -0.03}}}, "structure": {"cell": {"a": 8.951, "c": 2.962}, "sites": [["V", "8h", 0.3329, 0.3329, 0], ["V", "8i", 0.3349, 0, 0], ["Ru", "2a", 0, 0, 0]], "relaxed_in": "r²SCAN", "starting_structure": "a calculated one from the Open Quantum Materials Database", "slab": {"atoms": 27, "thickness_A": 13.4, "surface_cell": {"a": 2.96, "b": 8.95, "gamma": 90.0}}}, "ground_state": {"method": "r²SCAN", "program": "dft", "energy_above_hull_meV_per_atom": 3, "magnetic_order": "none"}, "run_times": {"this_property": ["The learned potential PET-OMat, first guess at the structure, which DFT may not use (9 atoms): 17 s on 4 vCPUs (Intel Xeon).", "The learned potential PET-OMat, screening and relaxations of candidate slabs, 3 runs (at most 96 atoms): from 50 s (1 face) to 2.1 min (11 faces) on 16 vCPUs (AMD EPYC), summing to 3.9 min.", "r²SCAN relaxation in a fixed cell, 3 runs (cell with vacuum): from 28 s (27 atoms, 65 k-points, 6 steps) to 62 s (36 atoms, 39 k-points, 7 steps) on 16 vCPUs (AMD EPYC), summing to 2.0 min.", "r²SCAN single point, 4 runs: from 26 s (27 atoms, 133 k-points, cell with vacuum) to 58 s (36 atoms, 76 k-points, cell with vacuum) on 16 vCPUs (AMD EPYC), summing to 2.4 min.", "r²SCAN single point, 2 runs (9 atoms): 3.0 min (1,748 k-points) and 4.6 min (1,881 k-points) on 4 vCPUs (Intel Xeon).", "Together these used 2.7 vCPU-hours.", "These runs were for 3 cuts of its faces together."]}}